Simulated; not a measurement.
{"formula": "TiSb", "space_group": "P6_3/mmc", "property": "orbital make-up of the electronic states", "method": {"name": "r²SCAN, with Löwdin's projections of the states", "program": "our DFT code", "known_error": "In our tests on 61 crystals, our DFT code and VASP agreed within 0.05 eV on a centre and 1 point on a share nine times in ten, but another choice of orbitals often changes a share by 10 to 60% of itself, and typically moves a centre by 0.1 eV, or by 0.3 for an early metal's d and 0.7 for a metal's p."}, "notes": ["Our DFT code projects the states on free atoms' orbitals, made orthogonal by Löwdin's method, and our own script averages over energy, so counts and shares are approximate.", "A shell's centre is the mean energy of the middle 80% of its filled states, over all its element's atoms, and its marks are the means around their 10% and 90% points. Its count includes its share of the bonds, so a formally empty shell has one too.", "Energies are from the Fermi level, and states are counted down to −17 eV. A shell may have gaps between its marks, so its centre is a mean and needn't be a level. Weight in a distant band can pull a mark far out, and the centre too.", "Densities of states are of both spins, and are converged to about 5%, except beside narrow peaks and in dips. Those at the Fermi level are averaged over about 0.1 eV, so beside a steep edge they take in its tail.", "The rest of the states lies in shells that aren't named, such as most elements' outer s, or in no orbital, as between the atoms. Most metals' empty p shells aren't projected on, so their neighbours' counts and shares take in part of that weight.", "These states are calculated without spin–orbit coupling, which would split Sb 5p.", "The remaining notes are on the crystal's structure and ground state.", "A crystal with this formula and space group has been made, but this one began from another, predicted structure, and needn't have the same arrangement of atoms."], "caution": "The crystal's structure or ground state is in some doubt; see the notes after the results.", "values": {"filled_shells": {"Ti 3d": {"electrons_per_atom": 3.0, "centre_eV": -1.94, "lower_mark_eV": -5.1, "upper_mark_eV": -0.3}, "Sb 5s": {"electrons_per_atom": 1.6, "centre_eV": -9.92, "lower_mark_eV": -11.0, "upper_mark_eV": -8.1}, "Sb 5p": {"electrons_per_atom": 3.8, "centre_eV": -3.23, "lower_mark_eV": -5.0, "upper_mark_eV": -1.8}}, "states_at_the_fermi_level_per_eV_per_atom": 0.49, "mean_states_per_eV_per_atom_in_ranges_from_the_fermi_level": {"−1.5 to 0 eV": 0.45, "−0.3 to 0 eV": 0.64, "0 to 0.3 eV": 0.5, "0 to 1.5 eV": 1.34}, "shares_at_the_fermi_level_percent": {"Ti 3d": 93, "Sb 5p": 4, "the rest": 3}, "states_at_the_fermi_level_per_eV_per_atom_of_its_element": {"Ti 3d": 0.92, "Sb 5s": 0.002, "Sb 5p": 0.039}}, "structure": {"cell": {"a": 3.939, "c": 12.999}, "sites": [["Ti", "4f", "1/3", "2/3", 0.6201], ["Sb", "2a", 0, 0, 0], ["Sb", "2c", "1/3", "2/3", 0.25]], "relaxed_in": "r²SCAN", "starting_structure": "a calculated one from the Open Quantum Materials Database"}, "ground_state": {"method": "r²SCAN", "program": "our DFT code", "energy_above_hull_meV_per_atom": 57, "magnetic_order": "antiferromagnetic"}, "notes_on_the_results": {"notes": ["Within 1.5 eV of the Fermi level the density of states, per eV and atom and averaged over about 0.1 eV, is highest (1.90) at +0.65 eV. Within 1.5 eV of the Fermi level it is lowest (0.23) at −1.15 eV.", "The remaining notes are on the crystal's structure and ground state.", "The crystal lies 57 meV per atom above another structure of this formula, a measured one (COD 1531830) in space group P6_3/mmc too but with its atoms arranged differently.", "Only some starts reach its moments, and DFT often gives such a metal moments that the real one lacks, so this one's may not be real."]}, "run_times": {"this_property": ["Our DFT code, r²SCAN single point with density of states (8 atoms, 300 k-points, 1,805-point k-mesh for the density of states, spin-polarised): 38 s on 16 vCPUs (Intel Xeon)."]}}